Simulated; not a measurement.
{"formula": "NH6PO4", "space_group": "I-42d", "property": "piezoelectric response", "method": {"name": "r²SCAN, from the Berry phases and stresses of strained cells, the Born charges and the vibrations at Γ, at 0 K", "program": "dft", "known_error": "In our tests of r²SCAN on three crystals like wurtzite, d₃₃ was 2 to 20% from the measured one, and a soft crystal's coefficients, or those whose electrons' and atoms' parts largely cancel, can be much further off."}, "notes": ["The remaining notes are on the crystal's structure and ground state.", "The gap in r²SCAN is typically 20 to 30% too narrow, by our tests."], "values": {"largest_longitudinal_e_C_per_m2": null, "largest_longitudinal_d_pC_per_N": null, "largest_shear_d_pC_per_N": null, "size_of_hydrostatic_d_pC_per_N": null, "largest_longitudinal_g_mV_m_per_N": null, "largest_thickness_coupling_k2_percent": null, "largest_shear_thickness_coupling_k2_percent": null, "largest_clamped_film_e31f_C_per_m2": null, "largest_harvesting_figure_GPa": null, "e_C_per_m2": null, "d_pC_per_N": null}, "structure": {"cell": {"a": 7.371, "c": 7.633}, "sites": [["N", "4a", 0, 0, 0], ["H", "8d", 0.3551, 0.25, 0.125], ["H", "16e", 0.0185, 0.6136, 0.3264], ["P", "4b", 0, 0, 0.5], ["O", "16e", 0.0881, 0.6493, 0.8632]], "relaxed_in": "r²SCAN", "starting_structure": "a calculated one from the Materials Project"}, "ground_state": {"method": "r²SCAN", "program": "dft", "energy_above_hull_meV_per_atom": 6, "magnetic_order": "none"}, "notes_on_the_results": {"notes": ["No reliable coefficients were found. A vibration at Γ is imaginary, at 744i cm⁻¹, so in r²SCAN the crystal would distort, unless zero-point motion or heat holds it. The response to a strain is given only at a minimum. That vibration's kinetic energy is 71% H and 20% P. Moving the atoms along the vibration at 744i cm⁻¹ would lower the space group to Fdd2.", "The remaining notes are on the crystal's structure and ground state.", "The crystal lies 6 meV per atom above another structure of this formula, one from the Materials Project in space group Fdd2, made of separate H₂PO₄ and NH₄ groups."]}, "run_times": {"this_property": ["r²SCAN DFPT Γ-point phonons, permittivity and Born charges with their ground state (24 atoms, 45 k-points, further k-points of its own for the field's response): 28 s on 16 vCPUs (AMD EPYC)."]}}